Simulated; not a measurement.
{"step": "the O vacancy + H₂ → 2 H on its cations", "site": "a vacancy of O", "place": "0.8 Å into the amorphous InGaZnO₄ from interface 1, amorphous InGaZnO₄ under amorphous HfO₂", "stack": "amorphous HfO₂ on amorphous InGaZnO₄", "series": ["the reactions of one O vacancy (at O257, a vacancy of O) in a stack of amorphous HfO₂ on amorphous InGaZnO₄, by the reagent", "the step the O vacancy + H₂ → 2 H on its cations, at the O vacancy of amorphous InGaZnO₄ in a stack of amorphous HfO₂ on amorphous InGaZnO₄, by its depth at interface 1, amorphous InGaZnO₄ under amorphous HfO₂", "the O vacancy + H₂ → 2 H on its cations, at the vacancy that O257 leaves in a stack of amorphous HfO₂ on amorphous InGa₃Zn₂O₈, and in stacks made from the same glass, by the channel's share of In among In and Ga"], "model": "The clean cell has 260 atoms and is 11.0 × 11.0 Å in the plane. It repeats 14 Å of amorphous InGaZnO₄ and 12 Å of amorphous HfO₂, with no vacuum. The periodic stack has 14 Å of amorphous InGaZnO₄ and 12 Å of amorphous HfO₂, with two abrupt interfaces and no hydrogen. Both glasses were melted and quenched together, with walls to keep their cations from mixing, on the learned potential NEP89, and then annealed on the learned potential PET-MAD, while a restraint kept the layers from polarising along the normal. This one was chosen from 8 that r²SCAN relaxed, by their energies, gaps, built-in fields and odd coordinations. r²SCAN aged it by keeping whichever of 280 local disturbances lowered it, and relaxed its atoms and its period at a fixed area. It is one model of many possible local structures.", "method": "Plane-wave PAW DFT in our DFT code, with waves that fade out about a cutoff of 510 eV and end at 561, the one k-point (¼, ¼, ¼) and 0.01 eV of Gaussian smearing. A model of springs sketched routes for this step, with its possible partners and the sides from which they meet. PET-MAD and another learned potential followed those, and proposed 4 routes. The meta-GGA r²SCAN took a single point at each one's top, and relaxed the ends of the lowest 3, with all atoms free in a fixed lattice. It ran a climbing-image nudged elastic band of five inner images on 1 of them. The screened hybrid HSE06 then relaxed that route's ends and band again. The values in the double range-separated hybrid HISS are single points on HSE06's structures. The values in r²SCAN+rVV10 and the GGA RPBE are single points on r²SCAN's structures. The periodic images of each stage's fitted dipole are removed by this study's own model of layered dielectrics. Every functional's start, top and end were solved with a search for lower electronic states. This is one step at one site of one model, and another mechanism can be lower. The energies have no vibrations, tunnelling or temperature.", "known_errors": "Against 10 measured activation energies of H₂'s reaction with dangling bonds and of the H's loss, with zero-point terms, HSE06 was 0.35 eV off on average (16% of their size). That missed our marks, but beat predicting no change between like cases. The others' mean misses were: HISS 0.36 eV (17%), r²SCAN 0.39 eV (18%). At the Si and Ge of a channel, its barriers counted from H₂ in the gas were on average 0.33 eV too low (21%), and its energies to free an H atom 0.48 eV too high (18%). Some of the measured barriers count from H₂ dissolved in the oxide, which could move that first error by 0.1 eV (6%) either way. Those are all in Si, SiGe, SiC or SiO₂, and no other material's, passivant's or step's energy was checked. In 162 cases drawn at random, a wider search from another seed found a top over 0.1 eV lower in r²SCAN for 11, by up to 1.05 eV (65% of its barrier). In 124 cases, VASP's r²SCAN barrier on the same structures differed by 0.01 eV on average (0.9%). A site alone was relaxed once from the clean stack's structure, with no search for lower forms. ", "notes": ["In HSE06 and r²SCAN the program warned that an end may lie above its minimum, which would make the barrier from it too low.", "In HSE06 and r²SCAN an atom over 5 Å away moves by over 0.4 Å between the ends, so the energies may include a change in the stack itself.", "In HSE06 and r²SCAN the top is that of the reactants' approach, and H261–H262 breaks between later images, so no rates are given.", "In HSE06 the path passes a well of at least 0.63 eV, so it is more than one step, and only one of its tops was climbed.", "In r²SCAN the path passes a well of at least 0.43 eV, so it is more than one step, and only one of its tops was climbed.", "The two paths differ in whether O64–Hf180, O89–Hf173 and O128–Hf172 change, so some of the functionals' spread may come from that."], "conventions": "The reaction energy is the end's less the start's. Each is this route's own local minimum, with the reactants or the products side by side, and their lowest form can lie well under it. Atoms keep their numbers in the clean stack, but for added ones and the site's own H, which follow those, and z runs across the layers. Each near atom is given in one periodic image, so a bond may cross the cell's edge. An IAO charge is an atom's charge in our DFT code's intrinsic atomic orbitals.", "bonds_in_HSE06": {"broken": ["Ga2–O91", "Ga3–O249", "Ga11–Zn51", "In23–O90", "O64–Hf180", "O88–Hf163", "O89–Hf173", "O97–Hf172", "O120–Hf153", "O129–Hf179", "Hf161–H262", "Hf164–O201", "Hf178–O242", "H261–H262"], "formed": ["Ga11–H262", "In23–O114", "In28–H261", "In33–O197", "Zn51–O104", "Zn51–H261", "Zn57–H262", "O64–Hf173", "O88–Hf174", "O89–Hf174", "Hf163–O232", "Hf172–O201"]}, "barrier_eV": {"HSE06": 0.63, "HISS": 0.54}, "reverse_barrier_eV": {"HSE06": 1.51, "HISS": 1.79}, "reaction_energy_eV": {"HSE06": -0.88, "HISS": -1.25}, "agreement_of_the_functionals": {"spread_of_the_barrier": "0.28 eV, or 44% of HSE06's barrier", "all_give_the_reaction_energy_one_sign": false}, "paths": {"HSE06": {"distance_along_it_angstrom": [0.0, 2.81, 6.59, 9.17, 10.97, 15.78, 18.58], "uncorrected_energy_eV": [0.0, 0.63, -0.46, 0.01, 0.15, 0.17, -0.86], "lengths_angstrom": {"Ga2–O91": [2.22, 2.87, 1.96, 2.26, 2.18, 2.67, 2.69], "Ga3–O249": [2.17, 2.31, 2.52, 2.15, 2.11, 2.7, 2.76], "Ga11–Zn51": [2.52, 3.37, 3.36, 4.18, 4.2, 4.67, 3.76], "Ga11–H261": [4.51, 5.08, 4.97, 5.79, 4.76, 2.97, 2.57], "Ga11–H262": [5.08, 5.54, 5.39, 5.43, 4.36, 2.91, 1.64], "In23–O90": [2.29, 2.99, 3.27, 2.9, 2.85, 3.17, 3.02], "In23–O114": [3.01, 2.27, 2.09, 2.25, 2.22, 2.19, 2.3], "In28–H261": [3.17, 3.2, 3.05, 3.6, 2.69, 3.46, 2.13], "In33–O197": [3.15, 3.06, 3.0, 2.77, 2.75, 2.41, 2.49], "Zn51–O104": [3.26, 3.41, 3.39, 3.03, 3.13, 1.92, 2.17], "Zn51–H261": [3.12, 3.16, 3.49, 3.86, 2.82, 2.22, 1.57], "Zn57–H262": [5.78, 5.59, 5.59, 5.55, 4.84, 2.38, 1.86], "O64–Hf173": [2.97, 2.75, 2.83, 2.76, 2.75, 2.57, 2.16], "O64–Hf180": [2.19, 2.29, 2.22, 2.26, 2.27, 2.4, 2.91], "O88–Hf163": [2.29, 2.96, 4.27, 4.31, 4.3, 4.31, 4.28], "O88–Hf174": [3.57, 3.65, 2.12, 2.16, 2.13, 2.22, 2.42], "O89–Hf173": [2.27, 2.34, 2.18, 2.22, 2.21, 2.28, 2.92], "O89–Hf174": [3.22, 2.23, 2.81, 2.57, 2.64, 2.47, 2.23], "O97–Hf172": [2.13, 2.27, 3.56, 3.67, 3.65, 3.69, 3.7], "O120–Hf153": [2.55, 2.9, 2.99, 2.96, 2.97, 2.97, 2.95], "O129–Hf179": [2.35, 2.63, 2.93, 3.11, 3.11, 3.21, 3.22], "Hf161–H262": [2.21, 2.21, 2.29, 2.39, 2.41, 4.12, 4.93], "Hf163–O232": [2.94, 2.37, 2.28, 2.3, 2.3, 2.28, 2.28], "Hf164–O201": [2.35, 2.58, 3.35, 3.3, 3.31, 3.32, 3.35], "Hf172–O201": [3.83, 3.43, 2.28, 2.26, 2.27, 2.24, 2.21], "Hf174–H261": [4.33, 4.38, 4.52, 4.48, 4.12, 3.96, 3.28], "Hf178–O242": [2.4, 3.71, 3.42, 3.54, 3.52, 3.58, 3.66], "H261–H262": [0.76, 0.76, 0.76, 0.76, 0.76, 0.76, 2.33]}}}, "electrons_in_HSE06": {"gap of amorphous InGaZnO₄, eV": 2.62, "start": {"iao_charges": {"H261": 0.06, "H262": 0.01, "Ga11": 0.33, "Zn51": 1.29, "Zn57": 1.5, "Hf174": 1.48}, "localised orbitals over the valence edge of amorphous InGaZnO₄": [{"eV": 0.86, "spin": "both", "filling": 1.0, "largest_shares": {"Ga11": 0.22, "Zn51": 0.21, "O78": 0.08, "O95": 0.07}}]}, "top": {"iao_charges": {"H261": 0.06, "H262": 0.01, "Ga11": 0.8, "Zn51": 0.97, "Zn57": 1.34, "Hf174": 1.49}, "localised orbitals over the valence edge of amorphous InGaZnO₄": [{"eV": 1.75, "spin": "both", "filling": 1.0, "largest_shares": {"Zn51": 0.3, "Zn57": 0.14, "Ga11": 0.07, "O95": 0.06}}, {"eV": 5.36, "spin": "both", "filling": 0.0, "largest_shares": {"Zn51": 0.11, "Zn57": 0.07, "O78": 0.05, "In28": 0.04}}]}, "end": {"iao_charges": {"H261": -0.39, "H262": -0.28, "Ga11": 0.87, "Zn51": 1.43, "Zn57": 1.52, "Hf174": 1.57}, "localised orbitals over the valence edge of amorphous InGaZnO₄": [{"eV": 0.57, "spin": "both", "filling": 1.0, "largest_shares": {"O76": 0.17, "O104": 0.09, "H261": 0.09, "H262": 0.07}}]}}, "ends_in_HSE06": {"start": [{"atom": "H261", "bonds_angstrom": {"H262": 0.757}}, {"atom": "H262", "bonds_angstrom": {"H261": 0.757, "Hf161": 2.214}, "bond_angles_degrees": [87.9]}, {"atom": "Ga11", "bonds_angstrom": {"O78": 1.825, "O191": 1.889, "O130": 1.946, "Zn51": 2.516}, "bond_angles_degrees": [94.4, 101.4, 103.7, 107.6, 121.6, 125.3]}, {"atom": "Zn51", "bonds_angstrom": {"O114": 1.933, "O209": 2.047, "Ga11": 2.516}, "bond_angles_degrees": [84.4, 131.8, 139.0]}, {"atom": "Zn57", "bonds_angstrom": {"O85": 1.905, "O113": 2.001, "O117": 2.008, "O227": 2.187}, "bond_angles_degrees": [81.4, 83.2, 101.1, 102.3, 151.2, 164.3]}, {"atom": "Hf174", "bonds_angstrom": {"O201": 1.92, "O117": 1.921, "O210": 1.983, "O130": 1.997}, "bond_angles_degrees": [98.2, 105.0, 105.3, 111.3, 111.3, 123.0]}], "end": [{"atom": "H261", "bonds_angstrom": {"Zn51": 1.571, "In28": 2.126}, "bond_angles_degrees": [103.1]}, {"atom": "H262", "bonds_angstrom": {"Ga11": 1.638, "Zn57": 1.864}, "bond_angles_degrees": [124.0]}, {"atom": "Ga11", "bonds_angstrom": {"H262": 1.638, "O78": 1.788, "O130": 1.856, "O191": 1.859}, "bond_angles_degrees": [89.9, 108.9, 109.7, 113.4, 114.2, 119.6]}, {"atom": "Zn51", "bonds_angstrom": {"H261": 1.571, "O114": 1.938, "O209": 1.973, "O104": 2.169}, "bond_angles_degrees": [80.9, 86.9, 88.8, 116.9, 125.6, 153.8]}, {"atom": "Zn57", "bonds_angstrom": {"H262": 1.864, "O117": 1.934, "O85": 1.947, "O113": 2.078, "O227": 2.086}}, {"atom": "Hf174", "bonds_angstrom": {"O117": 2.013, "O201": 2.023, "O130": 2.054, "O210": 2.057, "O89": 2.228, "O88": 2.422}}]}, "near_atoms_in_HSE06_angstrom": {"start": {"H262": [-0.1, -0.14, 0.03], "H261": [0.01, 0.38, -0.51], "Hf161": [1.65, 0.73, 1.08], "O229": [0.32, -0.41, 2.21], "O76": [-1.45, -1.85, -0.89], "O104": [-0.77, 0.48, -2.41], "O210": [-0.14, 2.03, 1.57], "Zn55": [-2.5, -0.95, 0.43], "O213": [2.5, -0.73, -0.64], "Zn41": [-0.25, -3.16, -0.24], "O114": [1.97, 1.89, -0.58], "Ga19": [-0.78, -1.35, -2.56], "Hf173": [-1.25, 0.96, 2.96], "In33": [2.58, 0.62, -2.16], "In28": [-2.4, 1.69, -2.09], "Zn51": [0.92, 3.15, -1.61], "O209": [1.4, 1.95, -3.19], "O85": [1.52, -3.67, 0.1], "In21": [2.85, -2.77, -1.17], "O89": [-2.89, 2.34, 2.21], "Zn59": [-0.21, 1.29, -4.16], "Hf174": [-0.14, 3.99, 1.88], "O78": [-2.25, 3.71, -1.47], "O64": [-0.65, -1.26, 4.84], "O191": [-1.08, -4.55, -1.8], "O117": [1.62, 4.73, 1.69], "O197": [3.6, -2.22, -3.08], "In23": [4.6, 3.04, -1.5], "Ga11": [-0.88, 4.78, -0.93], "In26": [0.65, -4.59, -3.2], "O130": [-1.35, 5.24, 0.9], "Hf178": [3.45, 4.0, 2.45], "O129": [-3.31, -3.39, 3.44], "O201": [-0.32, 4.2, 3.78], "O113": [3.76, 4.28, 0.18], "O227": [2.48, -4.83, -2.11], "O195": [-3.71, -4.57, -0.25], "O90": [-4.49, 2.74, -2.72], "Zn57": [2.25, -5.43, -0.02], "O95": [0.38, 4.41, -3.98], "O237": [4.63, -3.78, -0.31], "O91": [-4.59, 3.63, -0.09], "Hf180": [0.58, 0.05, 6.1], "Hf172": [-3.99, 3.11, 3.82], "Ga2": [-3.89, 4.37, -2.06], "Ga3": [-1.47, 4.41, -4.51], "O88": [2.55, 4.49, 4.18], "Hf164": [1.01, -5.07, 4.65], "O242": [5.35, 2.54, 2.28], "O249": [-3.25, 5.26, -3.6], "O232": [-4.71, 1.75, 5.01], "O97": [5.14, 4.12, 3.98], "O120": [4.26, -2.25, 6.33], "Hf163": [4.08, 3.58, 5.63], "Hf179": [-5.14, -4.83, 3.74], "Hf153": [3.54, -4.51, 7.26]}, "top, those over 0.1 Å from the start": {"H262": [0.0, 0.0, 0.0], "H261": [0.08, 0.46, -0.6], "Hf161": [1.71, 0.89, 1.09], "O210": [0.02, 2.06, 1.63], "Zn41": [-0.2, -2.92, -0.13], "O114": [2.24, 1.94, -0.65], "Hf173": [-1.15, 0.97, 3.0], "In33": [2.57, 0.52, -2.23], "Zn51": [0.93, 3.28, -1.75], "O85": [1.43, -3.74, 0.06], "O89": [-2.49, 2.72, 2.2], "Hf174": [-0.63, 3.94, 1.97], "O78": [-2.55, 3.79, -1.42], "O64": [-0.71, -1.08, 4.77], "O191": [-1.28, -4.46, -1.96], "O117": [1.18, 4.68, 1.58], "In23": [4.17, 3.05, -1.09], "Ga11": [-1.67, 5.22, -0.81], "O130": [-1.51, 5.46, 0.98], "Hf178": [3.01, 4.32, 2.31], "O129": [-3.28, -3.18, 3.51], "O201": [-0.57, 4.23, 3.86], "O113": [3.52, 4.56, 0.19], "O90": [-4.44, 2.57, -2.82], "Zn57": [1.6, -5.65, -0.3], "O237": [4.69, -3.69, -0.38], "O91": [-4.9, 3.62, 0.31], "Hf180": [0.64, 0.15, 6.15], "Hf172": [-3.84, 3.19, 3.92], "Ga2": [-4.1, 4.28, -2.37], "Ga3": [-1.42, 4.35, -4.63], "O88": [2.26, 4.76, 4.05], "Hf164": [0.97, -4.88, 4.74], "O242": [5.97, 2.12, 2.72], "O249": [-3.38, 5.23, -3.78], "O232": [-4.66, 2.19, 5.43], "O97": [5.08, 4.1, 3.84], "O120": [4.29, -2.02, 6.33], "Hf163": [4.4, 3.52, 5.67], "Hf179": [-5.3, -4.86, 3.73], "Hf153": [3.57, -4.66, 7.29]}, "end, those over 0.1 Å from the start": {"H262": [0.16, 4.88, -1.21], "H261": [-0.65, 2.71, -0.96], "Hf161": [1.76, 0.82, 1.09], "O229": [0.44, -0.55, 1.98], "O76": [-1.62, -1.62, -0.92], "O210": [0.02, 1.92, 1.84], "Zn55": [-2.62, -0.73, 0.41], "O213": [2.44, -0.72, -0.52], "Zn41": [-0.43, -2.96, -0.36], "O114": [2.19, 1.82, -0.67], "Ga19": [-0.91, -1.29, -2.6], "Hf173": [-0.97, 0.6, 3.13], "In33": [2.88, 0.3, -2.24], "In28": [-2.31, 1.94, -2.04], "Zn51": [0.58, 2.11, -1.71], "O209": [1.57, 1.55, -3.33], "O85": [1.27, -3.61, 0.17], "In21": [2.68, -2.76, -1.05], "O89": [-2.59, 2.75, 1.99], "Zn59": [-0.21, 1.2, -4.26], "Hf174": [-0.66, 3.84, 2.12], "O78": [-2.57, 4.01, -1.47], "O64": [-0.75, -1.16, 4.35], "O191": [-1.39, -4.29, -1.82], "O117": [1.0, 4.32, 1.08], "O197": [3.44, -2.01, -2.99], "In23": [4.07, 3.06, -1.17], "Ga11": [-1.4, 5.17, -0.78], "In26": [0.47, -4.6, -3.16], "O130": [-1.64, 5.29, 1.05], "Hf178": [2.73, 4.29, 2.21], "O129": [-3.17, -3.09, 3.46], "O201": [-1.41, 3.94, 3.99], "O113": [3.4, 4.52, 0.14], "O227": [2.32, -4.73, -2.11], "O195": [-3.9, -4.43, -0.2], "O90": [-4.4, 2.68, -2.77], "Zn57": [1.64, -5.47, -0.29], "O237": [4.51, -3.59, -0.38], "O91": [-4.95, 3.74, 0.19], "Hf180": [0.85, 0.27, 6.31], "Hf172": [-3.46, 3.09, 3.9], "Ga2": [-4.18, 4.42, -2.3], "Ga3": [-1.32, 4.31, -4.66], "O88": [1.14, 4.7, 3.5], "Hf164": [0.94, -4.8, 4.77], "O242": [5.89, 2.54, 2.79], "O249": [-3.64, 5.47, -3.71], "O232": [-4.54, 2.16, 5.41], "O97": [4.04, 4.3, 3.9], "O120": [4.33, -2.02, 6.34], "Hf163": [4.6, 3.45, 5.69], "Hf179": [-5.73, -5.03, 3.65], "Hf153": [3.62, -4.73, 7.29]}}, "run_times": ["r²SCAN relaxation in our DFT code (260 atoms): 120 s on 16 vCPUs (AMD EPYC).", "r²SCAN single point with a search for lower states in our DFT code, 5 runs (259 to 261 atoms): 162 to 297 s each on 32 vCPUs (AMD EPYC).", "sketches of the reaction's routes from a model of springs: 3 s on 2 vCPUs (AMD EPYC).", "searches for saddles and their ends with a learned potential, and not DFT (261 atoms): 38 s on one shared H100.", "r²SCAN single point in our DFT code, 4 runs (261 atoms): 61 to 104 s each on 16 vCPUs (AMD EPYC, Intel Xeon).", "r²SCAN relaxation of a reaction's end in our DFT code, 11 runs (259 to 261 atoms): 206 to 498 s each on 16 vCPUs (AMD EPYC, Intel Xeon 6975P-C).", "search of the reaction's routes with the learned potential PET-MAD (261 atoms): 999 s on 16 vCPUs (AMD EPYC).", "r²SCAN elastic band in our DFT code, 2 runs (261 atoms): 2,293 to 3,908 s each on 32 vCPUs (AMD EPYC).", "HSE06 relaxation in our DFT code (260 atoms): 395 s on 32 vCPUs (AMD EPYC).", "HSE06 single point with a search for lower states in our DFT code (260 atoms): 70 s on one H100.", "HSE06 relaxation of a reaction's end in our DFT code, 3 runs (259 to 261 atoms): 19 to 28 s each on one H200.", "HSE06 elastic band in our DFT code (261 atoms): 553 s on one H200.", "HSE06 single point with a search for lower states in our DFT code, 4 runs (259 to 261 atoms): 59 to 62 s each on one H200.", "HISS single point with a search for lower states in our DFT code, 5 runs (259 to 261 atoms): 79 to 98 s each on one H200.", "RPBE single point with a search for lower states in our DFT code, 5 runs (259 to 261 atoms): 96 to 138 s each on 32 vCPUs (AMD EPYC).", "r²SCAN+rVV10 single point with a search for lower states in our DFT code, 5 runs (259 to 261 atoms): 98 to 173 s each on 32 vCPUs (AMD EPYC).", "r²SCAN displacements of hydrogen in our DFT code, 3 runs (261 atoms): 589 to 716 s each on 16 vCPUs (AMD EPYC)."]}